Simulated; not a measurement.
{"molecule": "SnMe2I", "what": "The cross section and rate for the ionisation of iododimethyltin by electrons, with its polarisability, in the gas", "formula": "C2H6ISn", "ligands": {"Me": "methyl"}, "about": "Each species is calculated as one molecule in vacuum, in its lowest form found. Molecules are chosen to fill series, and some have never been made.", "series": ["The ions of MMe2I, in the gas", "The ions of SnIX2, in the gas", "The ions of SnMe2X, in the gas", "The ions of SnMeₙI, in the gas", "The ions of SnMe₃₋ₙIₙ, in the gas", "The ions of SnMe2Iₙ, in the gas"], "method": {"structure": "The lowest form found of the neutral, a doublet, from starts that the learned potential OrbMol-v2 proposed. It was relaxed in ωB97X-D3(BJ), in PySCF.", "cross_section": "The binary-encounter-Bethe (BEB) model of Kim and Rudd (Phys. Rev. A 50, 3954), a formula with no fitted constant, on the binding and kinetic energies of Hartree–Fock orbitals from PySCF 2.15.1. Those are in def2-TZVP. The level with the largest share (91%) of the orbital that ωB97X-D3(BJ)'s ion lacks is moved to ωB97M-V's vertical ionisation energy, as is any that lies above that, and the others keep Hartree–Fock's energies, which are often too deep. The rates depend strongly on those levels, so they're rougher than the peak. It's the total over all the ions that a collision gives, but leaves out excitation followed by autoionisation. Orbitals of like energies are listed together. Atoms beyond Ne have that basis uncontracted, and SBKJC core potentials, after Huo and Kim (Chem. Phys. Lett. 319, 576). Ionisation from those cores is left out.", "on_G₀W₀'s_levels": "The same sum, on ωB97X-D3(BJ)'s orbitals in that basis, with their binding energies from PySCF's G₀W₀ (density-fitted, by analytic continuation), and with no level moved. Each estimates a band of the photoelectron spectrum, without spin–orbit coupling, though beyond about 20 eV a real band often breaks up into satellites. Levels that DFT puts deeper than 40 eV only keep DFT's energies, and are marked so. A level's make-up is Löwdin's, in the free atoms' orbitals. Each spin has levels of its own, which only roughly stand for the ion's multiplets.", "dipole_and_polarisability": "ωB97M-V without its VV10 term, in PySCF, with all electrons in x2c-TZVPPall and diffuse functions. The polarisability is the electronic part alone, from the dipole in small static fields."}, "checks_against_measurements": ["On 13 measured peak cross sections of main-group molecules (etchants, CO2 and halides of Si, Ga, Ge and Sn), BEB on Hartree–Fock's levels is off by a mean of 1.54 Å² (20.6%), and it misses the limits that were set beforehand (20% in values, 50% in their differences, and 85% of those with the right sign). Its mean signed error is -9.8%, and its largest is 3.71 Å². Its differences between related molecules are 38% off, and 10 of the 11 that are clearly not zero have the right sign. On those 13, BEB on G₀W₀'s levels is off by 22.7%, and misses the limits too. On 7 more (alcohols, oxides of nitrogen and C2H2), which are too few to judge, the two are off by 12.5% and 20.6%, or 16.1% and 19.5% with a rough value for SiMe4.", "The rates, and the cross sections away from the peak, aren't checked.", "On 240 measured photoelectron bands up to 20 eV, of 50 small closed-shell molecules with no metal (matched in order), G₀W₀ is off by a mean of 0.24 eV (1.6%) and at most 1.0 eV, which passes the limit of 3% that was set beforehand. On 58 measured first bands of closed shells, many with heavy atoms, G₀W₀ is off by a mean of 0.15 eV (1.3%) and at most 0.5 eV, which passes the limit of 3% that was set beforehand. Radicals' aren't checked.", "On 16 measured polarisabilities (of hydrides, halides, three metallocenes and OsO4), ωB97M-V is off by a mean of 0.31 Å³ (3.6%), which passes the limit of 6% that was set beforehand, as do its trends. It had no case like this one, so this counts as unchecked."], "vertical_ionisation_energy_eV": {"ωB97M-V": 7.65, "PBE0-D3(BJ)": 7.57, "r²SCAN-D4": 7.58, "B2GP-PLYP-D3(BJ)": 7.55, "CCSD(T)": 7.58}, "Hartree–Fock_orbitals_[binding_eV,kinetic_eV,electrons]": [[8.4, 15.4, 1, "moved to the ionisation energy"], [9.7, 15.4, 2], [9.9, 12.4, 1], [10.2, 12.4, 1], [10.8, 15.9, 1], [11.0, 20.7, 1], [11.2, 16.5, 1], [11.6, 23.3, 1], [15.2, 20.2, 1], [15.3, 25.9, 4], [15.6, 24.8, 3], [15.7, 19.5, 1], [16.7, 14.1, 1], [23.7, 10.8, 2], [25.5, 31.9, 3], [26.0, 30.0, 1], [305.5, 435.9, 4]], "BEB_cross_section_Å²": {"8 eV": 0.0645, "10 eV": 0.523, "12 eV": 1.9, "15 eV": 4.17, "20 eV": 7.95, "30 eV": 12.5, "50 eV": 15.3, "70 eV": 15.3, "100 eV": 14.2, "200 eV": 10.5, "500 eV": 5.84, "1000 eV": 3.47}, "its_peak": {"eV": 59, "Å²": 15.5}, "BEB_rate_coefficient_for_Maxwellian_electrons_m³_per_s": {"kT = 2 eV": {"value": 9.5e-16, "with_the_methods'_highest_and_lowest_ionisation_energies": [9.5e-16, 9.8e-16]}, "kT = 3 eV": {"value": 5.9e-15, "with_the_methods'_highest_and_lowest_ionisation_energies": [5.9e-15, 6.1e-15]}, "kT = 5 eV": {"value": 3.1e-14, "with_the_methods'_highest_and_lowest_ionisation_energies": [3.1e-14, 3.1e-14]}, "kT = 10 eV": {"value": 1.3e-13, "with_the_methods'_highest_and_lowest_ionisation_energies": [1.3e-13, 1.3e-13]}}, "on_G₀W₀'s_levels": {"G₀W₀_levels_[binding_eV,kinetic_eV,electrons,make-up]": [[7.9, 16.4, 1, "43% Sn 5p, 21% I 5p"], [9.4, 16.2, 2, "82% I 5p"], [9.6, 12.6, 1, "94% I 5p"], [9.8, 12.7, 1, "85% I 5p"], [10.4, 16.5, 1, "59% I 5p"], [10.6, 21.4, 1, "54% C 2p, 20% Sn 5p"], [10.7, 16.9, 1, "58% I 5p, 21% C 2p"], [11.0, 23.3, 1, "62% C 2p"], [14.4, 25.9, 5, "59% C 2p, 37% H 1s"], [14.6, 25.0, 3, "58% C 2p, 35% H 1s"], [14.7, 15.5, 1, "38% C 2p, 36% Sn 5s"], [15.3, 14.5, 1, "43% Sn 5s, 33% C 2p"], [20.7, 13.4, 2, "78% I 5s"], [22.3, 33.9, 2, "52% C 2s, 40% H 1s"], [22.6, 27.8, 2, "45% C 2s, 32% H 1s"], [279.6, 435.5, 4, "99% C 1s", "DFT's"]], "BEB_cross_section_Å²": {"8 eV": 0.0133, "10 eV": 0.566, "12 eV": 2.18, "15 eV": 4.68, "20 eV": 8.88, "30 eV": 13.8, "50 eV": 16.7, "70 eV": 16.6, "100 eV": 15.3, "200 eV": 11.3, "500 eV": 6.26, "1000 eV": 3.7}, "its_peak": {"eV": 58, "Å²": 16.9}, "BEB_rate_coefficient_for_Maxwellian_electrons_m³_per_s": {"kT = 2 eV": 1e-15, "kT = 3 eV": 6.6e-15, "kT = 5 eV": 3.5e-14, "kT = 10 eV": 1.5e-13}, "agreement": "Its first level, at 7.92 eV, is 3% above ωB97M-V's vertical ionisation energy without its spin–orbit shift. Its peak is 9% above that on Hartree–Fock's levels, and its rate at kT = 3 eV is 11% above theirs."}, "in_ωB97M-V": {"dipole_moment_D": 2.85, "mean_polarisability_Å³": 16.2}, "atoms_in_ωB97X-D3(BJ)_Å": "Sn 0.000 0.000 0.000; C -1.457 0.003 -1.581; H -1.906 -0.984 -1.680; H -0.990 0.291 -2.524; H -2.232 0.728 -1.319; C 0.715 1.996 0.358; H 1.263 2.364 -0.511; H 1.363 2.009 1.233; H -0.153 2.633 0.540; I -1.371 -0.661 2.192", "run_times": ["ωB97X-D3(BJ) relaxations of a neutral species, with its vibrations, and its single points in four functionals and with spin–orbit coupling, and its ions at that structure, its Hartree–Fock orbitals and its dipole in small fields, in PySCF (10 atoms): 481 s on 8 vCPUs (AMD EPYC).", "ωB97X-D3(BJ) single points of a neutral and its cation, with the neutral's Hartree–Fock orbitals and G0W0 levels, in PySCF (10 atoms): 78 s on 4 vCPUs (Intel Xeon)."]}